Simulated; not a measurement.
{"formula": "TiMo3", "space_group": "Fm-3m", "property": "relaxed structure and formation energy", "method": {"name": "r²SCAN", "program": "dft", "known_error": "On alloys and other crystals with few anions or none in our tests, it missed measured formation enthalpies by 0.05 eV per atom and volumes by 1.5% on average. Its competing phases and elements may have used any of our builds. Put on one zero, their energies agreed within 0.13 meV per atom in nine of ten, but about one magnetic run in fifty ended in another state."}, "notes": ["A learned potential took the relaxation's first steps, and DFT finished it. No distortion of lower symmetry was looked for, except any that an order of spins or orbitals brings, so the crystal may be unstable against one.", "The hull is built from a list of measured and predicted phases of these elements, in the same method. Most of those were relaxed by a learned potential and then loosely by DFT, which in a few left the potential's cell as it was.", "In our tests the cohesive energies of 22 transition metals missed by 0.4 eV per atom on average, and a compound carries its elements' errors in proportion.", "The states at the Fermi level are averaged over about 0.1 eV.", "A label such as Mo1 counts that element's sites, in the structure's order.", "The formation energy is relative to ω-Ti (lower in r²SCAN than its usual form) and bcc Mo."], "caution": "Some of these results are doubtful; see the notes after them.", "values": {"formation_energy_eV_per_atom": -0.104, "energy_above_hull_meV_per_atom": 36, "cohesive_energy_eV_per_atom": 5.5, "band_gap_eV": 0.0, "states_at_fermi_level_per_eV_per_atom": 0.79, "unenhanced_sommerfeld_coefficient_mJ_per_K2_per_mol_of_atoms": 1.85, "density_g_per_cm3": 8.96, "volume_Å3_per_atom": 15.56, "magnetic_order": "none", "dimensions_of_bonding": 3, "is_polar": false, "nearest_neighbours_Å": {"Mo–Mo": 2.72, "Ti–Mo": 2.72}, "neighbours": {"Ti": "14 Mo (8 at 2.72 and 6 at 3.15 Å)", "Mo1": "8 Mo at 2.72 Å and 6 Ti at 3.15 Å", "Mo2": "4 Ti at 2.72 Å and 10 Mo (4 at 2.72 and 6 at 3.15 Å)"}, "lowest_mixture_of_other_formulas": [{"formula": "TiMo4", "space_group": "R-3m", "share_of_atoms": 0.625, "formation_energy_eV_per_atom": -0.137, "structure_is_from": "OQMD"}, {"formula": "TiMo2", "space_group": "I4/mmm", "share_of_atoms": 0.375, "formation_energy_eV_per_atom": -0.147, "structure_is_from": "OQMD"}], "energy_above_that_mixture_meV_per_atom": 36}, "structure": {"cell": {"a": 6.29}, "sites": [["Ti", "4a", 0, 0, 0], ["Mo", "4b", 0.5, 0.5, 0.5], ["Mo", "8c", 0.25, 0.25, 0.25]], "relaxed_in": "r²SCAN", "before_relaxation": {"source": "a calculated one from the Open Quantum Materials Database", "space_group": "Fm-3m", "cell": {"a": 6.309}, "sites": [["Ti", "4a", 0, 0, 0], ["Mo", "4b", 0.5, 0.5, 0.5], ["Mo", "8c", 0.25, 0.25, 0.25]]}}, "notes_on_the_results": {"notes": ["Another structure of this formula, one built by analogy with a form of TiV₂Mo, in space group P2_1/m, lies 33 meV per atom below the crystal. That structure has a formation energy of −0.137 eV per atom and 15.6 Å³ per atom, and is listed with 8 atoms in its primitive cell. On its own mesh of k-points, that structure's gap is zero in r²SCAN.", "No lower state came from starting with parallel or opposed spins."]}, "run_times": {"relaxation_and_ground_state": ["The learned potential PET-MAD, first guess at the structure, which DFT may not use (4 atoms): 12 s on 4 vCPUs (AMD EPYC).", "r²SCAN single point, 7 runs: from 3 s (4 atoms, 8×8×8 k-mesh, light settings) to 14 s (8 atoms, 256 k-points, spin-polarised, light settings) on 4 vCPUs (Intel Xeon), summing to 50 s.", "r²SCAN relaxation, 2 runs (4 atoms, 5 steps): 6 s (9×9×9 k-mesh) and 11 s (15×15×15 k-mesh) on 4 vCPUs (Intel Xeon).", "r²SCAN single point with band energies (4 atoms, 9×9×9 k-mesh, bands at 132 k-points): 6 s on 4 vCPUs (Intel Xeon).", "Together these used 5.7 vCPU-minutes."]}}